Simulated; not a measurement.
{"formula": "Ta3B2", "space_group": "P4/mbm", "property": "dilute substitutional solute", "of": {"solute": "Ag"}, "method": {"name": "r²SCAN supercell, relaxed in a fixed cell and corrected for its strain", "program": "dft", "known_error": "In pure non-magnetic metals, plain r²SCAN missed 22 measured heats of solution by 0.13 eV on average and up to 0.5, 32 changes of volume by 0.6 Å³ and up to 3.8, with transition metals' the worst, and 18 bindings with a vacancy by 0.07 eV and up to 0.2, and all three heats at saturation were 0.3 to 0.7 eV too high; no compound was checked."}, "notes": ["One atom of Ag took the place of one of Ta or B in a supercell of 60 atoms that repeats every 9.3 Å, and the atoms were relaxed in the fixed cell. Each of three unlike sites was calculated.", "An element's sites are numbered in the order in which the structure lists them.", "The values leave out spin–orbit coupling."], "structure": {"cell": {"a": 6.183, "c": 3.286}, "sites": [["Ta", "2a", 0, 0, 0], ["Ta", "4h", 0.177, 0.677, 0.5], ["B", "4g", 0.3915, 0.8915, 0]], "relaxed_in": "r²SCAN", "starting_structure": "a calculated one from the Materials Project"}, "values": {"replaces": "Ta", "site": ["Ta", "2a", 0, 0, 0], "heat_of_solution_from_its_element_eV": 2.31, "chemical_potential_of_the_replaced_atom_for_that_heat_from_its_element_eV": -0.17, "heat_of_solution_at_saturation_eV": 2.31, "change_of_volume_Å3_per_solute_atom": -0.7}, "ground_state": {"method": "r²SCAN", "program": "dft", "energy_above_hull_meV_per_atom": 0, "magnetic_order": "none"}, "notes_on_the_results": {"notes": ["Its heat of solution on Ta1 is 2.31 eV, counted from fcc Ag (space group Fm-3m). That is for the growth of the host that favours the solute most, with a chemical potential, counted from the element at 0 K, of −0.17 eV for Ta, in equilibrium with solid TaB from the Materials Project. The heat would be 3.80 eV on B and 4.58 eV on Ta2, in the growth that favours each. So those differences needn't be site preferences. The Ag prefers the site of Ta1 to that of B by 1.75 eV where the host is grown poorest in Ta, and the site of Ta1 to that of B by 1.32 eV where it is poorest in B. None of the compounds of Ag that were calculated would form first in that growth, so the heat at saturation is the same. The higher the heat at saturation, the less dissolves.", "With the Ag on Ta1, relaxing moves the nearest atoms: 4 B by 0.07 Å outwards; 8 Ta by 0.01 Å outwards. The Ag stays on the site, and as nearest neighbours has 4 B at 2.58 Å and 8 Ta at 2.82 Å. By the cell's stress and the host's bulk modulus, each atom of Ag would shrink the crystal by 0.7 Å³, or 6% of a mean atom's volume. The Ag has next to no moment.", "On B the Ag would change the volume by +14.5 Å³, and has 1 B at 2.14 Å. On Ta2 it would change the volume by +1.5 Å³, and has 6 B at 2.46 to 2.68 Å and 4 Ta at 2.83 Å.", "No site between the atoms was calculated. Each cell was relaxed again after the Ag had been pushed 0.3 Å off its place, so that no symmetry could hold it. That gained no more than 0.02 eV. A lower form may still have been missed. Zero-point motion and the entropy of vibrations are left out."]}, "run_times": {"this_property": ["Choice of a supercell: 2 s on 16 vCPUs (Intel Xeon).", "r²SCAN single point, 9 runs: from 31 s (10 atoms, 1,080 k-points) to 3.8 min (60 atoms, 180 k-points) on 16 vCPUs (AMD EPYC), summing to 15 min.", "r²SCAN relaxation in a fixed cell, 9 runs (60 atoms, 24 k-points): from 26 s (4 steps) to 80 s (6 steps) on 16 vCPUs (AMD EPYC), summing to 8.7 min.", "Together these used 6.4 vCPU-hours.", "Its runs, timed or not, include those on the perfect crystal, but not any shared ones behind its elements' energies and its competing phases."]}}